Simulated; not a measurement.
{"formula": "InIrSe3", "space_group": "R-3", "property": "Bader charges", "method": {"name": "r²SCAN, with Bader's analysis of the density", "program": "our DFT code", "known_error": "In our tests on over 100 crystals, our DFT code's and VASP's mean charges of an element differed by 0.01 e in the median, and by about 0.3 e at most, in perchlorates, where our DFT code's match a calculation with all the electrons."}, "notes": ["A Bader charge is not an oxidation state: in a salt it's usually smaller, and in an alloy it also counts how the atoms share the space.", "Our own script averages the atoms' charges, and gives any maximum of the density on a bond between two like atoms of a non-metal or metalloid to those atoms.", "The values leave out spin–orbit coupling."], "values": {"mean_charges_e": {"In": 1.1, "Ir": 0.29, "Se": -0.46}, "mean_basin_volumes_Å3": {"In": 19.1, "Ir": 17.9, "Se": 25.0}}, "structure": {"cell": {"a": 6.605, "c": 17.804}, "sites": [["In", "6c", 0, 0, 0.128], ["Ir", "6c", 0, 0, 0.3423], ["Se", "18f", 0.0219, 0.3922, 0.9212]], "relaxed_in": "r²SCAN", "starting_structure": "a calculated one from the Alexandria database"}, "ground_state": {"method": "r²SCAN", "program": "our DFT code", "energy_above_hull_meV_per_atom": 56, "magnetic_order": "none"}, "notes_on_the_results": {"notes": ["The remaining notes are on the crystal's structure and ground state.", "At its size, the gap in r²SCAN is typically 20 to 40% too narrow, by our tests, and can be under half the real one."]}, "run_times": {"this_property": ["Our DFT code, r²SCAN single point with Bader charges (10 atoms, 6×6×6 k-mesh): 33 s on 4 vCPUs (Intel Xeon)."]}}